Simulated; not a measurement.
{"formula": "MgZn7Se8", "space_group": "F-43m", "property": "a dopant's or impurity's charge states, levels and formation energy", "of": {"defect": "Sn on Mg's site"}, "series": ["Guests on Mg's site in MgZn7Se8 (F-43m)", "Sn on Mg's site in different crystals"], "results": {"r²SCAN": {"method": {"name": "r²SCAN supercell at one k-point, searched from several starting structures in PBEsol, corrected for its size, and set against HSE06's band edges, with the energies of the states that are stable or nearly so from a larger supercell of 128 atoms", "program": "VASP 6.6.1 for the supercells and the alignment of the band edges, and our DFT code for the host's permittivities, gap in HSE06 and competing phases, with our own scripts for the search, the relaxations and the size correction", "known_error": "As it's run here, against 16 measured levels of s and p elements on a site (12 in Si or Ge), this method was 0.09 eV off on average, or 7% of the gap (34% at worst), where guessing mid-gap is 31% off. That passed our mark. It gave no value for 2 more. The tests of the method as it's run here weren't blind: the calculation, and our rules for which values count, were refined after results on those cases had been seen, though nothing was fitted to them. Formation energies were checked only for 8 interstitial 3d metals in Si, and were 0.43 eV (16%) from measured ones on average, and mostly too low.", "formation_energies": "They are VASP's, all lowered by 0.03 eV, which is our DFT code's difference from it on single points at a charge of +2, each with its own elements. That is because VASP's PAW files here are lighter."}, "values": {"host_band_gap_in_HSE06_eV": 2.5, "stable_charges": [2, 1, 0], "further_charges_may_be_stable": true, "transition_levels": [{"charges": "+2/+1", "above_valence_band_eV": 1.31, "below_conduction_band_eV": 1.19}, {"charges": "+1/0", "above_valence_band_eV": 1.76, "below_conduction_band_eV": 0.74}], "formation_energy_with_fermi_level_at_valence_band_top_eV": {"+2": -1.41, "+1": -0.1, "0": 1.66}, "formation_energy_with_fermi_level_in_mid_gap_eV": 1.09, "growth_for_these_energies": {"favours_the_defect": "most", "chemical_potentials_from_elements_at_0_K_eV": {"Sn": 0.0, "Mg": -2.04}, "in_equilibrium_with": ["the phases into which the crystal would decompose, in its place", "solid SnSe from the Materials Project", "solid MgSe from the Materials Project"]}, "unpaired_electrons": {"+2": 0, "+1": 1, "0": 0}, "capture_of_a_carrier": {"charge_before": 1, "captures": "hole", "zero_phonon_line_eV": 1.31, "relaxation_energy_eV": 0.44, "mean_phonon_energy_meV": 22, "huang_rhys_factor": 20.2, "classical_barrier_to_nonradiative_capture_eV": 0.44, "emission_peak_if_radiative_eV": 0.87, "emission_width_at_300_K_eV": 0.36}}, "bader_charges": {"method": "Bader's partition of r²SCAN's density in our DFT code, on VASP's structures and spins, in units of e. They are usually much smaller than formal charges.", "by_the_cell's_charge": {"+2": {"guest": 1.31, "atom_that_it_replaces": 1.64, "nearest_neighbours": [{"element": "Se", "count": 4, "mean_charge": -0.74, "in_the_perfect_crystal": -1.04}]}, "+1": {"guest": 1.08, "atom_that_it_replaces": 1.64, "nearest_neighbours": [{"element": "Se", "count": 4, "mean_charge": -0.79, "in_the_perfect_crystal": -1.04}]}, "0": {"guest": 0.91, "atom_that_it_replaces": 1.64, "nearest_neighbours": [{"element": "Se", "count": 4, "mean_charge": -0.85, "in_the_perfect_crystal": -1.04}]}}}, "second_code": {"method": "Our DFT code repeated the stable states in r²SCAN as single points on VASP's structures and spins, with its own PAW files and its own energies of the elements. It then searched each for a lower electronic state, with the spin free and the atoms held. The structures, the band edges, any change in a larger supercell and any hydrogen-like estimate are taken from the first calculation, so those aren't checked.", "levels_above_valence_band": {"(+2/+1)": {"VASP_eV": 1.31, "dft_eV": 1.33, "difference_as_percent_of_the_gap": 0.8}, "(+1/0)": {"VASP_eV": 1.76, "dft_eV": 1.78, "difference_as_percent_of_the_gap": 0.7}}, "formation_energy_from_the_elements_in_mid_gap": {"VASP_eV": 3.15, "dft_eV": 3.12, "difference_as_percent": -0.9}, "search_by_charge": {"+2": "It found no state more than 0.05 eV lower.", "+1": "It found no state more than 0.05 eV lower.", "0": "It found no state more than 0.05 eV lower."}}, "g0w0": {"method": "Our DFT code ran G₀W₀ from r²SCAN, without spin–orbit coupling, on the host's own cell, with a k-mesh of 2×2×2, and on the defect's closed shells, with the supercell's 64 sites and one k-point. A closed shell's quasiparticle gives the level with the atoms held, and our own code corrects that for the cell's size, taking its charge as a point. VASP's energy of the relaxation that follows is added where an electron leaves, and subtracted where one arrives. A level that takes several electrons at once is the mean of its steps. These levels weren't converged in the cell's size or checked against measurements, and a d or f level can depend strongly on the functional from which G₀W₀ starts.", "host's_gap_eV": 2.88, "levels": {"(+2/+1)": {"r²SCAN's_level_as_percent_of_HSE06's_gap": 53, "G₀W₀'s_level_above_its_valence_band_eV": 1.55, "as_percent_of_its_gap": 54, "steps": [{"from_charge": 2, "to_charge": 1, "G₀W₀'s_level_with_the_atoms_held_eV": 2.03, "r²SCAN's_relaxation_energy_eV": 0.46, "change_in_a_larger_supercell_eV": -0.02}]}, "(+1/0)": {"r²SCAN's_level_as_percent_of_HSE06's_gap": 71, "G₀W₀'s_level_above_its_valence_band_eV": 1.93, "as_percent_of_its_gap": 67, "steps": [{"from_charge": 0, "to_charge": 1, "G₀W₀'s_level_with_the_atoms_held_eV": 1.15, "r²SCAN's_relaxation_energy_eV": 0.66, "change_in_a_larger_supercell_eV": 0.12}]}}}}, "HSE06": {"method": {"name": "HSE06 supercell at one k-point, with the atoms relaxed from where r²SCAN left them after a search in PBEsol, and corrected for its size, with r²SCAN's changes of energy in a larger supercell of 128 atoms", "program": "Our DFT code, after the semilocal runs in VASP 6.6.1, with our own scripts for the search, the relaxations and the size correction", "known_error": "As it's run here, against 18 measured levels of s and p elements on a site (13 in Si or Ge), this method was 0.08 eV off on average, or 9% of the gap (36% at worst), and mostly too high, where guessing mid-gap is 32% off. That passed our mark. The tests of the method as it's run here weren't blind: the calculation, and our rules for which values count, were refined after results on those cases had been seen, though nothing was fitted to them."}, "values": {"host_band_gap_eV": 2.5, "stable_charges": [2, 1, 0], "further_charges_may_be_stable": true, "transition_levels": [{"charges": "+2/+1", "above_valence_band_eV": 1.43, "below_conduction_band_eV": 1.06}, {"charges": "+1/0", "above_valence_band_eV": 1.76, "below_conduction_band_eV": 0.73}]}}, "DD-RSH-CAM": {"method": {"name": "DD-RSH-CAM supercell at one k-point, with the atoms relaxed from where r²SCAN left them after a search in PBEsol, and corrected for its size, with r²SCAN's changes of energy in a larger supercell of 128 atoms", "program": "Our DFT code, after the semilocal runs in VASP 6.6.1, with our own scripts for the search, the relaxations and the size correction", "known_error": "As it's run here, against 16 measured levels of s and p elements on a site (13 in Si or Ge), this method was 0.10 eV off on average, or 10% of the gap (42% at worst), and mostly too high, where guessing mid-gap is 31% off. That passed our mark. It gave no value for 2 more. The tests of the method as it's run here weren't blind: the calculation, and our rules for which values count, were refined after results on those cases had been seen, though nothing was fitted to them."}, "values": {"host_band_gap_eV": 3.2, "stable_charges": [2, 1, 0], "further_charges_may_be_stable": true, "transition_levels": [{"charges": "+2/+1", "above_valence_band_eV": 1.84, "below_conduction_band_eV": 1.36}, {"charges": "+1/0", "above_valence_band_eV": 2.1, "below_conduction_band_eV": 1.11}], "capture_of_a_carrier": {"charge_before": 1, "captures": "hole", "zero_phonon_line_eV": 1.84, "relaxation_energy_eV": 0.56, "mean_phonon_energy_meV": 23, "huang_rhys_factor": 24.2, "classical_barrier_to_nonradiative_capture_eV": 0.74, "emission_peak_if_radiative_eV": 1.28, "emission_width_at_300_K_eV": 0.41}}}}, "formation_energy_from_the_elements_in_mid_gap": {"about": "The guest comes from its element at 0 K, and any atom that it replaces returns to its own, so no compound limits their chemical potentials. The Fermi level is in the middle of HSE06's gap, and each method has its own lowest charge there. The elements have r²SCAN's structures and magnetic orders in each method, but for weak moments and moves worth under 0.05 eV, and any change that r²SCAN found in a larger supercell is added in each. Unless it's noted otherwise, the r²SCAN and rev-vdW-DF2 values are VASP's, shifted by our DFT code's difference from it on single points in r²SCAN. The HSE06 value comes from the same code and supercells as its levels, with no dispersion forces. The rev-vdW-DF2 value comes from single points in VASP on r²SCAN's structures and spins, at each charge within 0.5 eV of the lowest in r²SCAN. HSE06's and rev-vdW-DF2's formation energies haven't been checked against measurements. The charge in mid-gap is +2 in r²SCAN, +2 in HSE06, +1 in rev-vdW-DF2.", "r²SCAN": {"program": "VASP, shifted towards our DFT code", "charge": 2, "energy_eV": 3.12}, "HSE06": {"program": "our DFT code", "charge": 2, "energy_eV": 2.99, "by_charge_with_fermi_level_at_valence_band_top_eV": {"+2": 0.5, "+1": 1.93, "0": 3.7}}, "rev-vdW-DF2": {"program": "VASP, shifted towards our DFT code", "charge": 1, "energy_eV": 2.85}, "agreement": {"on_the_sign": "they agree", "spread_eV": 0.27, "spread_as_percent_of_the_mean_size": 9}}, "explaining_quantities": {"about": "These are for the first supercell, and the charges that came out stable, except those whose energy is only an estimate. Each functional relaxes from the last one's structure, and stops once it's predicted to gain under 8 meV more (16 in r²SCAN, after its first step), so distances may be a few hundredths of an Å off its own minimum, or still the last one's. One k-point can split bonds that should be equal, by as much as 6% for a soft centre in a narrow gap, and so a splitting of that size doesn't show a real distortion. A guest's move off its site may be false too. Orbitals are Kohn–Sham ones at the supercell's one k-point, which misses the band edges, and count from that functional's own valence-band top with no correction for the cell's charge, so they aren't transition levels. The nearest atoms needn't all be bonded.", "host_band_edges_on_r²SCAN's_structure_with_the_mean_potentials_aligned": {"r²SCAN": {"valence_band_top_eV": 0.0, "conduction_band_bottom_eV": 1.95}, "HSE06": {"valence_band_top_eV": -0.34, "conduction_band_bottom_eV": 2.16}}, "host_static_permittivity_in_r²SCAN_principal_values": [9.2, 9.2, 9.2], "r²SCAN": {"moments_and_shares": "within VASP's atomic spheres", "nearest_atoms_of_the_replaced_atom_Å": {"Se": [2.52, 2.52, 2.52, 2.52]}, "by_charge": {"+2": {"no_atom_moved_in_this_functional": true, "nearest_atoms_Å": {"Se": [2.56, 2.56, 2.56, 2.56]}, "guest_off_its_site_Å": 0.02, "largest_move_of_a_host_atom_Å": 0.11, "the_cell's_moment_μB": 0, "highest_filled_orbital": {"eV": -0.22, "percent_on_the_guest": 0}, "lowest_empty_orbital": {"eV": 1.64, "percent_on_the_guest": 30}}, "+1": {"no_atom_moved_in_this_functional": true, "nearest_atoms_Å": {"Se": [2.67, 2.68, 2.68, 2.68]}, "guest_off_its_site_Å": 0.03, "largest_move_of_a_host_atom_Å": 0.16, "the_cell's_moment_μB": 1, "moment_on_the_guest_μB": 0.18, "highest_filled_orbital": {"eV": 1.22, "percent_on_the_guest": 28}, "lowest_empty_orbital": {"eV": 1.71, "percent_on_the_guest": 29}}, "0": {"nearest_atoms_Å": {"Se": [2.78, 2.78, 2.78, 2.87]}, "guest_off_its_site_Å": 0.66, "largest_move_of_a_host_atom_Å": 0.4, "the_cell's_moment_μB": 0, "highest_filled_orbital": {"eV": 1.01, "percent_on_the_guest": 27}, "lowest_empty_orbital": {"eV": 2.7, "percent_on_the_guest": 5}}}}, "HSE06": {"moments_and_shares": "Hirshfeld's and Voronoi's, in our DFT code", "nearest_atoms_of_the_replaced_atom_Å": {"Se": [2.52, 2.52, 2.52, 2.52]}, "by_charge": {"+2": {"nearest_atoms_Å": {"Se": [2.55, 2.54, 2.54, 2.55]}, "guest_off_its_site_Å": 0.01, "largest_move_of_a_host_atom_Å": 0.11, "the_cell's_moment_μB": 0, "highest_filled_orbital": {"eV": -0.24, "percent_on_the_guest": 0}, "lowest_empty_orbital": {"eV": 2.35, "percent_on_the_guest": 23}}, "+1": {"no_atom_moved_in_this_functional": true, "nearest_atoms_Å": {"Se": [2.67, 2.68, 2.68, 2.68]}, "guest_off_its_site_Å": 0.03, "largest_move_of_a_host_atom_Å": 0.16, "the_cell's_moment_μB": 1, "moment_on_the_guest_μB": 0.2, "highest_filled_orbital": {"eV": 1.39, "percent_on_the_guest": 22}, "lowest_empty_orbital": {"eV": 2.24, "percent_on_the_guest": 23}}, "0": {"nearest_atoms_Å": {"Se": [2.76, 2.76, 2.76, 2.84]}, "guest_off_its_site_Å": 0.66, "largest_move_of_a_host_atom_Å": 0.37, "the_cell's_moment_μB": 0, "highest_filled_orbital": {"eV": 1.19, "percent_on_the_guest": 23}, "lowest_empty_orbital": {"eV": 3.27, "percent_on_the_guest": 6}}}}, "DD-RSH-CAM": {"moments_and_shares": "Hirshfeld's and Voronoi's, in our DFT code", "nearest_atoms_of_the_replaced_atom_Å": {"Se": [2.51, 2.51, 2.51, 2.51]}, "by_charge": {"+2": {"nearest_atoms_Å": {"Se": [2.53, 2.53, 2.54, 2.54]}, "guest_off_its_site_Å": 0.01, "largest_move_of_a_host_atom_Å": 0.11, "the_cell's_moment_μB": 0, "highest_filled_orbital": {"eV": -0.24, "percent_on_the_guest": 0}, "lowest_empty_orbital": {"eV": 2.96, "percent_on_the_guest": 24}}, "+1": {"no_atom_moved_in_this_functional": true, "nearest_atoms_Å": {"Se": [2.65, 2.66, 2.66, 2.66]}, "guest_off_its_site_Å": 0.03, "largest_move_of_a_host_atom_Å": 0.16, "the_cell's_moment_μB": 1, "moment_on_the_guest_μB": 0.21, "highest_filled_orbital": {"eV": 1.61, "percent_on_the_guest": 23}, "lowest_empty_orbital": {"eV": 2.86, "percent_on_the_guest": 23}}, "0": {"nearest_atoms_Å": {"Se": [2.75, 2.75, 2.75, 2.83]}, "guest_off_its_site_Å": 0.7, "largest_move_of_a_host_atom_Å": 0.38, "the_cell's_moment_μB": 0, "highest_filled_orbital": {"eV": 1.33, "percent_on_the_guest": 24}, "lowest_empty_orbital": {"eV": 3.93, "percent_on_the_guest": 10}}}}}, "structure": {"host": {"relaxed_in": "r²SCAN", "relaxed_by": "our DFT code", "cell": {"a": 11.404}, "sites": [["Mg", "4a", 0, 0, 0], ["Zn", "4b", 0.5, 0.5, 0.5], ["Zn", "24g", 0.0001, 0.25, 0.25], ["Se", "16e", 0.128, 0.128, 0.128], ["Se", "16e", 0.6251, 0.6251, 0.6251]], "starting_structure": "an ordered model of a disordered alloy, made by putting other elements into a structure from the Materials Project or the Crystallography Open Database and relaxing it with the learned potential PET-OMat"}, "defect_in_r²SCAN": {"supercell_vectors_Å": [[0.0, 11.404, 0.0], [-11.404, 0.0, 0.0], [0.0, 0.0, 11.404]], "the_16_nearest_atoms_from_the_guest_by_charge_Å": {"+2": [["Se", -1.46, 1.49, -1.48], ["Se", 1.49, -1.46, -1.48], ["Se", -1.48, -1.48, 1.48], ["Se", 1.49, 1.49, 1.46], ["Zn", -2.89, -2.89, -0.07], ["Zn", -2.89, -0.06, -2.9], ["Zn", -0.06, -2.89, -2.9], ["Zn", 2.9, -0.06, 2.89], ["Zn", 2.91, -2.89, 0.06], ["Zn", -0.07, 2.9, 2.89], ["Zn", 0.08, -2.9, 2.9], ["Zn", -2.89, 2.91, 0.06], ["Zn", -2.9, 0.07, 2.9], ["Zn", 0.08, 2.9, -2.9], ["Zn", 2.91, 0.08, -2.9], ["Zn", 2.91, 2.91, -0.08]], "+1": [["Se", -1.54, -1.54, 1.54], ["Se", 1.53, 1.53, 1.58], ["Se", 1.53, -1.58, -1.53], ["Se", -1.58, 1.53, -1.53], ["Zn", 2.87, 0.01, -2.87], ["Zn", 2.87, 2.87, -0.01], ["Zn", 0.01, 2.87, -2.87], ["Zn", -0.05, 2.88, 2.92], ["Zn", 2.88, -0.05, 2.92], ["Zn", -0.05, -2.92, -2.88], ["Zn", -2.92, -0.05, -2.88], ["Zn", -2.92, 2.88, 0.05], ["Zn", 2.88, -2.92, 0.05], ["Zn", -2.91, 0.02, 2.91], ["Zn", 0.02, -2.91, 2.91], ["Zn", -2.91, -2.91, -0.02]], "0": [["Se", -2.17, 1.23, -1.23], ["Se", 1.23, 1.23, 2.17], ["Se", 1.23, -2.17, -1.23], ["Se", -1.66, -1.66, 1.65], ["Zn", -0.48, 2.48, -2.49], ["Zn", 2.49, 2.48, 0.47], ["Zn", 2.49, -0.48, -2.49], ["Se", 1.02, 3.83, -1.02], ["Se", 3.84, 1.01, -1.02], ["Se", 1.02, 1.01, -3.84], ["Zn", -0.42, 2.54, 3.35], ["Zn", 2.55, -0.42, 3.35], ["Zn", -3.35, 2.54, 0.41], ["Zn", 2.54, -3.35, 0.41], ["Zn", -3.35, -0.42, -2.55], ["Zn", -0.42, -3.35, -2.55]]}}}, "notes": {"on all the methods": ["Charges from +2 to 0 were calculated, in a supercell of 64 atoms whose images lie 11.4 Å apart. There, at one mean-value k-point, away from Γ, VASP relaxed 33 defect structures with PBEsol, and then, with r²SCAN, the best at each charge that the defect held. A relaxation stops, often at its first step in the second functional, once it is predicted to gain under 4 meV more in the first or 8 meV in the second (16 after its first step), and that gain is counted. One that runs out of steps may have up to 50 meV left. The size correction (after Kumagai and Oba) uses a static permittivity of 9.2. Of the structures in PBEsol, 20 began from random distortions, at charges of +2, +1 and 0. Where PBEsol left other forms near the best there, the lowest few were relaxed in r²SCAN too. Last, three in PBEsol began from the best structure of a nearby charge. That stage found no clearly lower state that is counted. Since the first supercell's size can decide between close structures, one more of them, at a charge of 0, was relaxed in r²SCAN in a larger one too. No clearly lower state came of that.", "No run was made at a negative charge, since the search stops where PBEsol shows no level of the defect's own for more electrons, so such a state isn't ruled out.", "Only the nearest neighbours are listed, so longer bonds may be left out.", "Every value leaves out spin–orbit coupling, which in r²SCAN narrows the host's gap by 0.12 eV (6%).", "The host was relaxed with its symmetry kept. On a coarser k-mesh that both codes took, VASP's gap with the supercell's PAW files differs from our DFT code's in HSE06 by −0.019 eV (−0.7%), and in DD-RSH-CAM by −0.023 eV (−0.7%).", "DD-RSH-CAM's share of exact exchange comes from the electronic permittivity in r²SCAN, and wasn't made self-consistent. Fitted to the screening in the random-phase approximation on r²SCAN's bands, its inverse range is 1.22 Å⁻¹.", "The search can still miss a lower structure. In 91 settled defects of a random sample, twelve further random starting structures at each charge that they held lowered the least energy at some Fermi level by over 0.1 eV in 11, in r²SCAN's first supercell. The median of those falls was 0.4 eV (17% of the gap), and the largest 1.9 eV. Counting unstable charges too, 27 of 424 states fell by over 0.1 eV. This record's values include no such further random structures.", "To scale any error here, 0.1 eV is 4% of this crystal's gap in HSE06. The tests and other runs of ours that the methods' notes cite mostly used earlier builds of the programs."], "on r²SCAN": ["Aligned by the mean electrostatic potential, HSE06's valence-band top lies 0.34 eV below r²SCAN's, and its conduction-band bottom 0.20 eV above r²SCAN's, whose gap is 1.95 eV with the supercell's settings. Unless it is said below, a deep level stays put while those edges move, so its depth changes by that edge's shift.", "With r²SCAN, VASP also relaxed the states that are stable or nearly so in a larger supercell, of 128 atoms whose images lie 16.1 Å apart, and corrected them likewise. That changed their energies by +0.03 eV at +2, +0.02 eV at +1 and +0.14 eV at 0. The results include those changes, while the structures and the relaxation that follows a capture are the first cell's. Any other charge takes the change of the nearest one that was repeated. Counting from the valence-band top, the first cell alone gave (+2/+1) at 1.33 eV; (+1/0) at 1.64 eV. A still larger cell might move (+1/0) by up to as much again, either way.", "At a charge of +2, it has 4 Se at 2.56 Å, where Mg had 4 Se at 2.53 Å. At a charge of +1, with one unpaired electron and 87% of the atoms' spin on one Sn and four Se, it has 4 Se at 2.67 Å, where Mg had 4 Se at 2.53 Å. At a charge of 0, it has 4 Se at 2.78 to 2.87 Å, where Mg had 4 Se at 2.53 Å, and lies 0.7 Å off the site.", "These energies put the crystal 8 meV per atom above its competing phases of other formulas, which is within the functional's error, so it is taken as level with them, which narrows the chemical potentials' range or fixes them.", "At a charge of +1 the defect can capture a hole from the valence-band top, which frees 1.31 eV. The atoms then move, by 2.6 amu^½ Å in mass-weighted distance, and give 0.44 eV to phonons, so the emission peaks at 0.87 eV. Of that relaxation, 0.08 eV is the correction for the cell's size, mostly for the ions' polarisation beyond it. The motion and its forces are only those within the cell. By the forces that set off that motion, the phonons' mean energy is 22 meV, and so the Huang–Rhys factor is 20. That makes the band 0.23 eV wide at half its height in the cold, and 0.36 eV at 300 K. The two states' parabolas cross 0.44 eV up, which is the classical barrier to capture without light. Any error in HSE06's gap passes into these energies. Stiff modes rule the phonons' mean energy, so the Huang–Rhys factor is a lower bound. In our tests of an earlier version of this method in GaN, emission peaks were 0.15 to 0.9 eV too low, or 4 to 26% of its gap.", "With the Fermi level less than 0.70 eV above the valence-band top its energy is below zero, so it would form until it had pushed the Fermi level back.", "HSE06 often makes so wide a gap too narrow, by a few tenths of an eV or, in the widest, by over 2 eV, so levels may lie further from one edge or both than is given, and one just inside the true gap may be missed. The edges' error also passes into the formation energies of charged states, and of those with a shallow or localised carrier.", "The chemical potentials rest on energies at 0 K in r²SCAN, by our DFT code, of the elements, the host and any competing phases, each relaxed within its symmetry and searched for lower magnetic states in small cells. Those phases were picked from lists of known and predicted crystals by earlier calculations and learned potentials' estimates, so one may have been missed. Unmeasured cells that seem to be only the host with a little of the guest weren't counted.", "The formation energy depends only on the difference between the two chemical potentials, and other pairs may give the same."], "on HSE06": ["Our DFT code then relaxed the perfect cell and three of the defect's structures in HSE06, on the same lattice. The perfect cell's atoms hardly moved. The valence-band top and the gap of 2.50 eV are HSE06's by our DFT code for the crystal's own cell, whose atoms were relaxed likewise, but on a k-mesh and with its symmetry kept. That hardly changed the gap.", "At each structure's end our DFT code searched for a lower electronic state, with the net spin free. The atoms were held in that search, so it can miss a state that is lower only once they have moved. For the states that count it found none more than 0.03 eV lower.", "With r²SCAN, VASP also relaxed the states that are stable or nearly so in a larger supercell, of 128 atoms whose images lie 16.1 Å apart, and corrected them likewise. That changed their energies by +0.03 eV at +2, +0.02 eV at +1 and +0.14 eV at 0. HSE06 wasn't run in that cell, and its energies at those charges are given the same changes. A still larger cell might move a level by up to as much again, either way. Any other charge takes the change of the nearest one that was repeated.", "No negative state was found to be stable in the gap.", "Counting from the valence-band top, the study from r²SCAN's energies, in the same gap, has (+2/+1) at 1.31 eV; (+1/0) at 1.76 eV.", "At a charge of +2, it has 4 Se at 2.55 Å, where Mg had 4 Se at 2.53 Å. At a charge of +1, with one unpaired electron and 81% of the atoms' spin on one Sn and four Se, it has 4 Se at 2.67 Å, where Mg had 4 Se at 2.53 Å. At a charge of 0, it has 4 Se at 2.76 to 2.84 Å, where Mg had 4 Se at 2.53 Å, and lies 0.7 Å off the site.", "The defect's own relaxation in HSE06 gained 0.01 eV at +2, 0.00 eV at +1 and 0.02 eV at 0.", "The atoms then move, by 2.8 amu^½ Å in mass-weighted distance, and give 0.54 eV to phonons, so the emission peaks at 0.89 eV. Of that relaxation, 0.09 eV is the correction for the cell's size, mostly for the ions' polarisation beyond it. The motion and its forces are only those within the cell. By the forces that set off that motion, the phonons' mean energy is 22 meV, and so the Huang–Rhys factor is 24. That makes the band 0.26 eV wide at half its height in the cold, and 0.41 eV at 300 K. The two states' parabolas cross 0.37 eV up, which is the classical barrier to capture without light. Any error in HSE06's gap passes into these energies. Stiff modes rule the phonons' mean energy, so the Huang–Rhys factor is a lower bound. This hybrid's light, as it's calculated here, wasn't checked against measurement.", "HSE06 often makes so wide a gap too narrow, by a few tenths of an eV or, in the widest, by over 2 eV, so levels may lie further from one edge or both than is given, and one just inside the true gap may be missed."], "on DD-RSH-CAM": ["Our DFT code then relaxed the perfect cell and three of the defect's structures in DD-RSH-CAM, on the same lattice. The perfect cell's atoms moved by up to 0.01 Å, which gained 0.02 eV, and the defect's structures were given the same moves beforehand. The valence-band top and the gap of 3.20 eV are DD-RSH-CAM's by our DFT code for the crystal's own cell, whose atoms were relaxed likewise, but on a k-mesh and with its symmetry kept. That hardly changed the gap. DD-RSH-CAM's share of exact exchange falls from 100% at short range to 16% at long range, which is the inverse of the crystal's electronic permittivity, and is half way between at 0.4 Å.", "At each structure's end our DFT code searched for a lower electronic state, with the net spin free. The atoms were held in that search, so it can miss a state that is lower only once they have moved. For the states that count it found none more than 0.03 eV lower.", "With r²SCAN, VASP also relaxed the states that are stable or nearly so in a larger supercell, of 128 atoms whose images lie 16.1 Å apart, and corrected them likewise. That changed their energies by +0.03 eV at +2, +0.02 eV at +1 and +0.14 eV at 0. DD-RSH-CAM wasn't run in that cell, and its energies at those charges are given the same changes. A still larger cell might move a level by up to as much again, either way. Any other charge takes the change of the nearest one that was repeated.", "As the Fermi level rises through the gap, the defect's charge goes from +2 to +1, then 0. (+2/+1) lies 1.84 eV above the valence-band top and 1.36 eV below the conduction-band bottom. (+1/0) lies 2.10 eV above the valence-band top and 1.11 eV below the conduction-band bottom. No negative state was found to be stable in the gap.", "Counting from the valence-band top, the study from r²SCAN's energies, in HSE06's gap of 2.5 eV, has (+2/+1) at 1.31 eV; (+1/0) at 1.76 eV. That puts (+2/+1) 1.18 eV and (+1/0) 0.74 eV below HSE06's conduction-band bottom.", "At a charge of +2, it has 4 Se at 2.53 Å, where Mg had 4 Se at 2.52 Å. At a charge of +1, with one unpaired electron and 82% of the atoms' spin on one Sn and four Se, it has 4 Se at 2.66 Å, where Mg had 4 Se at 2.52 Å. At a charge of 0, it has 4 Se at 2.75 to 2.83 Å, where Mg had 4 Se at 2.52 Å, and lies 0.7 Å off the site.", "The defect's own relaxation in DD-RSH-CAM gained 0.01 eV at +2, 0.00 eV at +1 and 0.02 eV at 0.", "At a charge of +1 the defect can capture a hole from the valence-band top, which frees 1.84 eV. The atoms then move, by 2.7 amu^½ Å in mass-weighted distance, and give 0.56 eV to phonons, so the emission peaks at 1.28 eV. Of that relaxation, 0.10 eV is the correction for the cell's size, mostly for the ions' polarisation beyond it. The motion and its forces are only those within the cell. By the forces that set off that motion, the phonons' mean energy is 23 meV, and so the Huang–Rhys factor is 24. That makes the band 0.27 eV wide at half its height in the cold, and 0.41 eV at 300 K. The two states' parabolas cross 0.74 eV up, which is the classical barrier to capture without light. Any error in DD-RSH-CAM's gap passes into these energies. Stiff modes rule the phonons' mean energy, so the Huang–Rhys factor is a lower bound. This hybrid's light, as it's calculated here, wasn't checked against measurement."]}, "run_times": ["HSE06 single point, with a search for lower states, in our DFT code, 2 runs (64 atoms): 126 to 235 s each on 8 vCPUs (AMD EPYC, Intel Xeon).", "HSE06 relaxation, with a search for lower states, in our DFT code, 4 runs (64 atoms): 91 to 538 s each on 8 vCPUs (AMD EPYC, Intel Xeon).", "HSE06 band edges of the host in our DFT code (16 atoms): 20 s on 16 vCPUs (AMD EPYC).", "HSE06 relaxation of the host's own cell in our DFT code (16 atoms): 105 s on 8 vCPUs (Intel Xeon).", "HSE06 band edges of the host in our DFT code (16 atoms): 64 s on 8 vCPUs (AMD EPYC).", "DD-RSH-CAM single point, with a search for lower states, in our DFT code, 2 runs (64 atoms): 177 to 280 s each on 8 vCPUs (AMD EPYC, Intel Xeon).", "DD-RSH-CAM relaxation, with a search for lower states, in our DFT code, 4 runs (64 atoms): 210 to 2,457 s each on 8 vCPUs (AMD EPYC, Intel Xeon).", "DD-RSH-CAM band edges of the host in our DFT code (16 atoms): 48 s on 16 vCPUs (AMD EPYC).", "DD-RSH-CAM relaxation of the host's own cell in our DFT code (16 atoms): 224 s on 8 vCPUs (Intel Xeon).", "DD-RSH-CAM band edges of the host in our DFT code (16 atoms): 260 s on 8 vCPUs (Intel Xeon).", "HSE06 single point of a reference in our DFT code, 2 runs (2 atoms): 12 to 17 s each on 8 vCPUs (AMD EPYC).", "r²SCAN single point, with a search for lower states, in our DFT code, 4 runs (64 atoms): 57 to 148 s each on 8 vCPUs (AMD EPYC, Intel Xeon).", "r²SCAN single point of a reference in our DFT code, 2 runs (2 atoms): 3 to 4 s each on 8 vCPUs (AMD EPYC).", "G₀W₀ of the host in our DFT code (16 atoms): 23 s on 16 vCPUs (AMD EPYC).", "G₀W₀ of a doped supercell in our DFT code, 2 runs (64 atoms): 85 to 93 s each on 16 vCPUs (AMD EPYC)."]}